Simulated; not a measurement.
{"formula": "CsMgCoH6", "space_group": "P312", "property": "orbital make-up of the electronic states", "method": {"name": "r²SCAN, with Löwdin's projections of the states", "program": "our DFT code", "known_error": "In our tests on 61 crystals, our DFT code and VASP agreed within 0.05 eV on a centre and 1 point on a share nine times in ten, but another choice of orbitals often changes a share by 10 to 60% of itself, and typically moves a centre by 0.1 eV, or by 0.3 for an early metal's d and 0.7 for a metal's p."}, "notes": ["Our DFT code projects the states on free atoms' orbitals, made orthogonal by Löwdin's method, and our own script averages over energy, so counts and shares are approximate.", "A shell's centre is the mean energy of the middle 80% of its filled states, over all its element's atoms, and its marks are the means around their 10% and 90% points. Its count includes its share of the bonds, so a formally empty shell has one too.", "Energies are from the valence-band top, and states are counted down to −12 eV, or −17 for Cs 5p. A shell may have gaps between its marks, so its centre is a mean and needn't be a level. Weight in a distant band can pull a mark far out, and the centre too.", "The shares of the highest filled and the lowest empty state are means over any states that are degenerate with them. Those within 0.3 eV can differ, since a flatter band nearby can outweigh that state.", "The empty d shell of Cs isn't projected on, so the other atoms' shares take in part of that weight.", "These states are calculated without spin–orbit coupling, which would split Cs 5p.", "The remaining notes are on the crystal's structure and ground state.", "The gap in r²SCAN is typically 20 to 30% too narrow, by our tests."], "caution": "Some of these results are doubtful; see the notes after them.", "structure": {"cell": {"a": 4.643, "c": 6.378}, "sites": [["Cs", "1a", 0, 0, 0], ["Mg", "1d", "1/3", "2/3", 0.5], ["Co", "1f", "2/3", "1/3", 0.5], ["H", "6l", 0.405, 0.0722, 0.6466]], "relaxed_in": "r²SCAN", "starting_structure": "a calculated one from the Alexandria database"}, "values": {"filled_shells": {"Cs 5p": {"electrons_per_atom": 6.0, "centre_eV": -8.45, "lower_mark_eV": -8.7, "upper_mark_eV": -7.8}, "Co 3d": {"electrons_per_atom": 8.0, "centre_eV": -0.72, "lower_mark_eV": -3.0, "upper_mark_eV": 0.0}, "H 1s": {"electrons_per_atom": 1.4, "centre_eV": -2.8, "lower_mark_eV": -5.8, "upper_mark_eV": -1.6}}, "shares_within_0.3_eV_of_the_valence_band_top_percent": {"Co 3d": 95, "H 1s": 2, "the rest": 2}, "shares_within_0.3_eV_of_the_conduction_band_bottom_percent": {"Co 3d": 32, "H 1s": 24, "the rest": 45}, "shares_of_the_highest_filled_state_percent": {"Co 3d": 95, "H 1s": 4, "the rest": 1}, "shares_of_the_lowest_empty_state_percent": {"Co 3d": 29, "H 1s": 17, "the rest": 54}}, "ground_state": {"method": "r²SCAN", "program": "our DFT code", "energy_above_hull_meV_per_atom": 0, "magnetic_order": "none"}, "notes_on_the_results": {"notes": ["The highest energy at which Cs 5p holds most of the states is −8.23 eV, and the next band begins 1.30 eV above that.", "The rest of the states lies in shells that aren't named, such as most elements' outer s, or in no orbital, as between the atoms. At the conduction-band bottom it is so large that the named shells are a poor description. Most metals' empty p shells aren't projected on, so their neighbours' counts and shares take in part of that weight."]}, "run_times": {"this_property": ["Our DFT code, r²SCAN single point with density of states (9 atoms, 144 k-points, 1,764-point k-mesh for the density of states): 12 s on 16 vCPUs (Intel Xeon)."]}}